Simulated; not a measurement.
{"formula": "AuAsOS", "space_group": "P2_1", "property": "point defect", "of": {"defect": "F on S's site", "site_is_one_of": [["S", "2a", 0.2229, 0.2003, 0.8141], ["S", "2a", 0.3598, 0.2465, 0.1874]]}, "method": {"name": "r²SCAN supercell at one k-point, searched from several starting structures in PBEsol, corrected for its size, and set against HSE06's band edges", "program": "VASP 6.6.1, with our DFT code for the band edges and the permittivity, and pydefect 0.10.1 for the correction"}, "notes": ["Charges from +1 to −1 were calculated, in a supercell of 64 atoms whose images lie 11.3 Å apart. There, at one mean-value k-point, away from Γ, VASP relaxed 14 defect structures with PBEsol, and then, with r²SCAN, the best at each charge that the defect held. A relaxation stops, often at its first step in the second functional, once it is predicted to gain under 4 meV more in the first or 8 meV in the second, and that gain is counted. One that runs out of steps may have up to 50 meV left. The size correction (after Kumagai and Oba) uses a static permittivity of 6.1 to 8.6 by axis.", "The band edges are HSE06's, by our DFT code, 2.9 eV apart. Aligned by the mean electrostatic potential, HSE06's valence-band top lies 0.32 eV below r²SCAN's, and its conduction-band bottom 0.25 eV above r²SCAN's, whose gap is 2.29 eV with the supercell's settings. These values leave out spin–orbit coupling, which narrows the ground state's gap by 0.14 eV. Unless it is said below, a deep level stays put while those edges move, so its depth changes by that edge's shift.", "Only the nearest neighbours are listed, so longer bonds may be left out.", "The remaining notes are on the crystal's structure and ground state.", "In our tests on compounds of Rh, Ir, Pd, Pt or Au with oxygen or a halogen, the gap in r²SCAN was typically 30 to 50% narrower than HSE06's, which may itself be too wide.", "With spin–orbit coupling a gap in r²SCAN is usually too narrow, so it needn't be nearer the real one than the gap without."], "caution": "Some of these results are doubtful; see the notes after them.", "values": {"stable_charges": null, "transition_levels": null, "formation_energy_with_fermi_level_at_valence_band_top_eV": null, "formation_energy_with_fermi_level_in_mid_gap_eV": null}, "structure": {"cell": {"a": 6.607, "b": 4.559, "c": 12.325, "beta": 98.16}, "sites": [["Au", "2a", 0.0544, 0, 0.1866], ["Au", "2a", 0.3406, 0.2102, -0.0003], ["As", "2a", 0.0335, 0.7502, 0.5926], ["As", "2a", 0.452, 0.3899, 0.7046], ["O", "2a", 0.0804, -0.077, 0.466], ["O", "2a", 0.2971, 0.6286, 0.6151], ["S", "2a", 0.2229, 0.2003, 0.8141], ["S", "2a", 0.3598, 0.2465, 0.1874]], "relaxed_in": "r²SCAN", "starting_structure": "a calculated one from the Open Quantum Materials Database"}, "ground_state": {"method": "r²SCAN", "program": "our DFT code", "energy_above_hull_meV_per_atom": 65, "magnetic_order": "none"}, "notes_on_the_results": {"notes": ["The defect's levels aren't settled, since at a charge of +1 and 0 the whole cell rearranged. Started from the same rearrangement, the perfect supercell gains nothing that matters in PBEsol, so the rearrangement is the defect's own, and reaches too far for this cell.", "The study goes on without counting those runs of the defect, so none of the numbers below is settled. As the Fermi level rises through the gap, the defect's charge goes from +1 to −1. (+1/−1) lies 1.31 eV above the valence-band top and 1.55 eV below the conduction-band bottom. It takes more than one electron at once (negative U), and there the charge 0 lies 0.19 eV higher.", "At a charge of +1, it has 1 As at 1.88 Å and 1 Au at 2.20 Å, where S had 2 Au at 2.31 Å and 1 As at 2.34 Å (of which 1 Au is now 3.80 Å away), and lies 0.7 Å off the site, and one Au atom has moved 2.3 Å off its site. At a charge of −1, it has 1 As at 1.77 Å, where S had 2 Au at 2.31 Å and 1 As at 2.34 Å (of which 2 Au are now 3.39 to 3.46 Å away), and lies 0.9 Å off the site, and 2 Au atoms have moved 1.1 to 1.3 Å off their sites.", "Formation energy, not settled: 1.85 eV with the Fermi level in mid-gap (0.65 eV at the valence-band top and 0.41 eV at the conduction-band bottom), under the conditions of growth that favour the defect most, with chemical potentials, counted from the elements at 0 K, of −2.98 eV for F and −0.17 eV for S, in equilibrium with solid As₂O₃ from the Materials Project, solid AuS from our own calculations, solid Au₂AsS₂ from our own calculations, solid Au₂S from the Materials Project and solid AsOF from Alexandria. These energies put the crystal 65 meV per atom above its competing phases of other formulas, so it is taken as level with them, which narrows the chemical potentials' range or fixes them.", "At a charge of 0 the defect can capture a hole from the valence-band top, which frees 1.50 eV. Its luminescence isn't settled, since its levels aren't, so these numbers are only for information. The atoms then move, by 13.4 amu^½ Å in mass-weighted distance, and give 0.69 eV to phonons, so the emission peaks at 0.82 eV. Of that relaxation, 0.06 eV is the correction for the cell's size, mostly for the ions' polarisation beyond it. The motion and its forces are only those within the cell. By the forces that set off that motion, the phonons' mean energy is 19 meV, and so the Huang–Rhys factor is 37. That makes the band 0.27 eV wide at half its height in the cold, and 0.45 eV at 300 K. The two states' parabolas cross 0.24 eV up, which is the classical barrier to capture without light. Any error in HSE06's gap passes into these energies. This capture is at the level (+1/0), 1.50 eV above the valence-band top and 1.36 eV below the conduction-band bottom. That isn't among the levels above, since the state at a charge of 0 misses being stable by 0.19 eV where it comes nearest. In that state, with one unpaired electron and 67% of the atoms' spin on two Au and one S, it has 1 As at 1.79 Å, where S had 2 Au at 2.31 Å and 1 As at 2.34 Å (of which 2 Au are now 2.81 to 3.57 Å away), and lies 0.7 Å off the site, and one Au atom has moved 1.9 Å off its site.", "At a charge of +1, 0 and −1 at least one starting structure didn't settle, or rearranged the whole cell, and is left out. It didn't settle on every site, so a lower one may have been missed.", "These further numbers aren't settled. States at a charge of +1 and 0 aren't counted, since the whole cell rearranged. If they are counted, then by r²SCAN's own states, at +1, 0 and −1, (+1/0) lies 1.14 eV above the valence-band top, and (0/−1) lies 1.34 eV below the conduction-band bottom. The formation energy in mid-gap is then 1.76 eV, under the conditions of growth that favour the defect most. At a charge of 0 the search for a trapped hole found one that is bound by 1.14 eV, but only 21% of it lies on its leading atom. The distortion that traps the hole costs 0.29 eV, so that its light would peak at 1.43 eV.", "The remaining notes are on the crystal's structure and ground state.", "The crystal's relaxation moved far from the starting structure."], "on_the_method": {"known_error": "Twenty donors' levels were 0.15 eV from measured ones on average, but the seven deeper than 0.1 eV were 0.4 off and the worst 1.4; formation energies were 0.5 eV off for Schottky and Frenkel pairs, nearly all in halides, and a like calculation of neutral oxygen vacancies was 0.8 eV off."}}, "run_times": {"this_property": ["Our DFT code, r²SCAN single point (16 atoms, 32 k-points): 29 s on 4 vCPUs (Intel Xeon).", "Our DFT code, HSE06 single point with band energies (16 atoms, 32 k-points, bands at 6 k-points): 2.5 min on 16 vCPUs (AMD EPYC).", "Our DFT code, r²SCAN single point with band energies (16 atoms, 70 k-points, bands at 4 k-points): 69 s on 4 vCPUs (Intel Xeon).", "Our DFT code, r²SCAN DFPT Γ-point phonons, permittivity and Born charges with their ground state (16 atoms, 40 k-points, further k-points of its own for the field's response): 53 s on 16 vCPUs (AMD EPYC).", "pydefect, finite-size charge corrections, 20 runs: 2 to 4 s each on 4 vCPUs, summing to 52 s.", "Its runs, timed or not, include those on the perfect crystal, and any on an element, but not those behind its hull of competing phases."]}}